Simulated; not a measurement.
{"material": "amorphous SiO₂/largely crystalline HfO₂ with an oxide layer of 50% Li and 50% Lu", "family": "dipole layers between amorphous silica and largely crystalline hafnia", "design": {"dopant": "Li", "codopant": "Lu", "share": 50}, "added_cations_1e14_per_cm2": {"Li": 3.63, "Lu": 3.63}, "method": "Learned potentials made this structure. NEP89 quenched the two films, and PET-MAD relaxed them, and then, with every mass set to 25 u, melted the middle of the stack at 5000 K, held it at 3200 K for 4.5 ps, cooled it to 1400 K in 9 ps and then to 100 K, and relaxed it. r²SCAN at 500 eV (PAW, Γ point, dipole correction) then relaxed it for up to 12 steps, towards 0.12 eV/Å. Atoms tagged 0 stayed where the potentials put them, and those tagged 2 moved as one body. The undoped stacks' and crystalline oxides' values were calculated beforehand in the DFT code, with the same PAW files. A threshold shift is the vacuum step of a blank, which is the same stack with a layer of HfO₂, less this stack's.", "check_against_measurements": "This method missed its check: for six elements, differences between mean shifts were 0.32 V off, where 0.25 was allowed and predicting no change gives 0.44. That supports a large change's direction, and not its size. The other quantities are unchecked. No measured shift was compared for Li. No measured shift was compared for Lu.", "limits": "There is no silicon channel, gate metal or fixed charge, and the layer was put at the interface by hand. The potentials have no explicit long-range electrostatics. PET-MAD's energies favour large dipoles more than r²SCAN's do, so it probably exaggerates differences between layers. The slab's free faces can set its gap. The melt's height is fixed by an assumed volume for each oxide, which the added thickness mostly repeats.", "note": "This is one small glass. Its step scatters from glass to glass by 0.6 to 1.2 V, depending on the layer, so only the mean of many is a prediction. A state's shares are as the DFT code divides it among the atoms, and another division would give other shares.", "zero_of_the_shifts": "The blank only adds HfO₂ to HfO₂, which should shift nothing, yet its vacuum step lies 0.26 ± 0.05 V from that of the stack with no layer, for an unknown cause. So the zero of these shifts is unsure by about that much, and those from the blank were mostly more negative than the measured ones.", "threshold_shift_of_all_cells_V": {"mean": -0.632, "standard_error": 0.084, "cells": 128, "mean_from_the_stack_with_no_layer": -0.367}, "r2SCAN": {"vacuum_step_hafnia_less_silica_eV": -0.579, "slab_gap_eV": 4.031, "highest_filled_state_shares": {"O": 0.85, "Si": 0.01, "Hf": 0.02, "Li": 0.01, "Lu": 0.1}, "lowest_empty_state_shares": {"O": 0.39, "Si": 0.0, "Hf": 0.61, "Li": 0.0, "Lu": 0.0}, "threshold_shift_V": -0.965, "largest_force_left_eV_per_angstrom": 0.101, "dopants": {"Li": {"effective_coordination_number": 3.35, "oxygen_bond_angstrom": 2.024, "share_of_its_oxygens_on_Si": 0.94, "share_of_its_oxygens_on_Hf": 0.12}, "Lu": {"effective_coordination_number": 4.81, "oxygen_bond_angstrom": 2.159, "share_of_its_oxygens_on_Si": 0.68, "share_of_its_oxygens_on_Hf": 0.37}}, "Si_O_Si_bridges": 40, "oxygens_on_one_Si": 16, "O_O_bonds": 0}, "structure_from_the_learned_potentials": {"cell_angstrom": [10.5, 10.5, 28.0], "elements": "O Si Si Si O O O Si O O O O O O O Si O O Si Si O O Si O O Si O O Si O Si O Si O Si O O O Si O O O O O Si Si O O O Si O O O O Si O O Si O O O O O Si O Si O Si Si Si O O O O O Hf O Hf O O Hf Hf Hf Hf Hf O O O Hf O O O O Hf O Hf O O O O O O O O O O O O O Hf O Hf Hf O Hf Hf O O O O Hf Hf O O O Hf O O Hf O Hf Hf Hf O O O Hf O O O O Hf O O Li Li O O O Lu O Li Lu O O O Lu O Li Lu", "tags": "1110101001101010110001001000111010000111111011110110101010000101001110101111211111112121212222212212122212221221222111112111222111222211221221211111111111111111", "positions_angstrom": [[8.57, 7.926, 14.932], [7.67, 9.447, 10.033], [4.169, 4.832, 14.285], [6.634, 8.382, 7.318], [9.542, 4.469, 11.402], [3.826, 2.789, 8.633], [7.354, 1.262, 12.899], [9.465, 2.589, 8.086], [0.504, 2.255, 7.622], [10.384, 5.845, 14.411], [9.058, 8.692, 10.077], [0.215, 10.23, 7.58], [3.522, 10.493, 10.534], [9.564, 5.928, 5.899], [7.917, 0.586, 10.092], [0.152, 10.073, 5.944], [1.424, 3.753, 9.853], [5.733, 1.441, 10.756], [8.408, 1.641, 5.649], [4.251, 2.934, 7.093], [5.741, 6.997, 7.32], [1.615, 0.319, 12.386], [5.97, 5.375, 7.241], [7.142, 5.053, 6.177], [6.967, 4.634, 11.309], [5.689, 0.572, 5.911], [8.088, 7.968, 6.775], [10.138, 7.206, 8.209], [1.927, 10.281, 10.952], [5.039, 3.477, 14.013], [6.742, 5.69, 10.052], [8.391, 1.663, 7.284], [3.066, 3.66, 9.918], [6.766, 9.087, 8.76], [2.854, 0.858, 5.957], [1.548, 0.157, 5.285], [4.211, 0.313, 5.241], [1.181, 0.665, 9.784], [9.486, 7.177, 9.663], [1.012, 2.173, 15.241], [5.802, 6.875, 10.511], [8.089, 10.348, 16.045], [0.082, 6.701, 10.686], [4.683, 4.481, 6.794], [9.428, 7.028, 13.87], [4.222, 1.211, 11.308], [1.407, 5.0, 19.319], [9.588, 2.579, 9.716], [3.076, 2.492, 6.032], [0.099, 3.368, 10.811], [1.968, 6.57, 12.36], [6.43, 4.784, 8.677], [8.181, 6.284, 9.612], [9.149, 4.119, 7.69], [8.266, 4.771, 12.375], [2.651, 0.53, 7.567], [6.836, 9.513, 11.462], [9.586, 7.378, 6.676], [9.504, 0.503, 5.251], [8.792, 3.213, 5.25], [6.974, 1.133, 5.06], [3.759, 5.029, 10.263], [6.045, 9.573, 6.405], [7.013, 0.686, 11.505], [5.433, 1.809, 6.948], [8.686, 4.574, 6.196], [1.656, 8.684, 10.889], [7.434, 8.91, 15.562], [0.87, 7.562, 11.81], [1.196, 0.878, 8.201], [0.783, 2.953, 12.206], [10.424, 8.464, 5.778], [8.358, 2.817, 19.179], [1.498, 2.445, 19.274], [10.16, 1.912, 17.422], [4.38, 9.979, 14.224], [10.189, 1.226, 21.124], [3.022, 3.813, 18.691], [5.057, 8.022, 19.138], [6.415, 0.35, 18.322], [4.991, 1.361, 17.321], [10.338, 3.511, 18.794], [10.21, 8.863, 18.749], [6.918, 8.98, 18.828], [6.689, 5.005, 22.513], [6.902, 5.547, 17.788], [4.94, 8.957, 22.877], [4.679, 5.597, 15.651], [4.94, 7.589, 21.407], [10.325, 8.069, 12.945], [3.185, 3.754, 20.927], [6.689, 6.472, 21.118], [10.192, 3.754, 20.93], [10.188, 5.003, 22.516], [3.187, 1.225, 21.122], [8.285, 1.199, 17.543], [4.936, 3.707, 22.878], [1.442, 8.953, 22.879], [3.428, 2.623, 11.187], [10.188, 6.473, 21.123], [10.238, 4.822, 17.33], [1.441, 3.706, 22.89], [1.438, 0.896, 22.939], [8.439, 0.9, 22.938], [4.64, 5.074, 18.661], [8.435, 6.151, 22.936], [6.696, 3.752, 20.93], [4.94, 0.898, 22.932], [3.136, 7.352, 17.451], [4.939, 2.339, 21.406], [6.696, 9.002, 20.924], [1.771, 0.99, 16.709], [1.438, 7.588, 21.404], [1.438, 6.15, 22.937], [8.44, 7.59, 21.405], [1.263, 6.295, 17.801], [6.776, 2.665, 17.02], [8.321, 6.362, 12.823], [1.418, 7.753, 19.36], [10.406, 7.65, 17.262], [10.189, 10.25, 22.51], [3.091, 8.881, 18.722], [6.669, 8.211, 16.906], [3.788, 10.312, 17.605], [3.191, 6.474, 21.122], [6.691, 10.253, 22.509], [10.191, 9.002, 20.923], [8.74, 10.245, 18.792], [6.53, 3.921, 18.741], [8.45, 7.779, 19.33], [1.438, 2.341, 21.413], [8.441, 2.343, 21.411], [3.188, 10.25, 22.509], [8.444, 3.708, 22.888], [4.284, 1.004, 12.908], [2.593, 4.31, 14.182], [3.188, 5.002, 22.514], [6.692, 1.224, 21.119], [4.919, 2.594, 19.162], [4.941, 6.15, 22.94], [8.442, 8.956, 22.88], [5.182, 6.491, 17.311], [3.188, 9.002, 20.922], [4.246, 8.635, 12.835], [6.213, 8.125, 12.792], [1.302, 4.966, 12.83], [6.227, 9.051, 14.506], [2.306, 4.777, 16.946], [4.597, 5.739, 13.023], [6.735, 2.477, 14.522], [3.176, 2.346, 17.175], [5.192, 4.237, 12.041], [2.178, 1.99, 13.477], [1.292, 10.042, 18.126], [8.07, 3.861, 13.656], [2.665, 0.124, 15.13], [3.886, 6.946, 11.525], [5.382, 0.947, 15.442], [6.561, 1.668, 8.94], [0.788, 4.255, 15.492]]}, "structure_after_r2SCAN": {"cell_angstrom": [10.5, 10.5, 28.0], "elements": "O Si Si Si O O O Si O O O O O O O Si O O Si Si O O Si O O Si O O Si O Si O Si O Si O O O Si O O O O O Si Si O O O Si O O O O Si O O Si O O O O O Si O Si O Si Si Si O O O O O Hf O Hf O O Hf Hf Hf Hf Hf O O O Hf O O O O Hf O Hf O O O O O O O O O O O O O Hf O Hf Hf O Hf Hf O O O O Hf Hf O O O Hf O O Hf O Hf Hf Hf O O O Hf O O O O Hf O O Li Li O O O Lu O Li Lu O O O Lu O Li Lu", "tags": "1110101001101010110001001000111010000111111011110110101010000101001110101111211111112121212222212212122212221221222111112111222111222211221221211111111111111111", "positions_angstrom": [[8.736, 7.668, 14.906], [7.692, 9.341, 10.05], [4.276, 4.658, 14.195], [6.634, 8.382, 7.318], [9.619, 4.361, 11.449], [3.826, 2.789, 8.633], [7.468, 1.24, 12.828], [9.465, 2.589, 8.086], [0.504, 2.255, 7.622], [10.502, 5.629, 14.225], [9.024, 8.508, 10.151], [0.215, 10.23, 7.58], [3.57, 10.422, 10.41], [9.564, 5.928, 5.899], [8.032, 0.468, 10.071], [0.152, 10.073, 5.944], [1.474, 3.682, 9.878], [5.823, 1.355, 10.659], [8.408, 1.641, 5.649], [4.251, 2.934, 7.093], [5.741, 6.997, 7.32], [1.751, 0.22, 12.347], [5.97, 5.375, 7.241], [7.142, 5.053, 6.177], [7.032, 4.497, 11.286], [5.689, 0.572, 5.911], [8.088, 7.968, 6.775], [10.138, 7.206, 8.209], [1.986, 10.22, 10.885], [5.04, 3.245, 13.867], [6.851, 5.592, 10.059], [8.391, 1.663, 7.284], [3.11, 3.582, 9.938], [6.766, 9.087, 8.76], [2.854, 0.858, 5.957], [1.548, 0.157, 5.285], [4.211, 0.313, 5.241], [1.2, 0.657, 9.783], [9.546, 7.046, 9.675], [1.233, 1.954, 15.157], [5.999, 6.841, 10.53], [8.226, 10.059, 15.927], [0.197, 6.579, 10.643], [4.683, 4.481, 6.794], [9.552, 6.851, 13.773], [4.321, 1.083, 11.224], [1.657, 4.602, 19.23], [9.607, 2.547, 9.712], [3.076, 2.492, 6.032], [0.157, 3.27, 10.833], [2.093, 6.548, 12.306], [6.43, 4.784, 8.677], [8.321, 6.057, 9.596], [9.149, 4.119, 7.69], [8.315, 4.663, 12.37], [2.651, 0.53, 7.567], [6.858, 9.473, 11.465], [9.586, 7.378, 6.676], [9.504, 0.503, 5.251], [8.792, 3.213, 5.25], [6.974, 1.133, 5.06], [3.842, 4.93, 10.275], [6.045, 9.573, 6.405], [7.102, 0.634, 11.458], [5.433, 1.809, 6.948], [8.686, 4.574, 6.196], [1.638, 8.648, 10.776], [7.563, 8.625, 15.474], [0.968, 7.497, 11.741], [1.196, 0.878, 8.201], [0.869, 2.817, 12.202], [10.424, 8.464, 5.778], [8.613, 2.426, 19.068], [1.738, 2.039, 19.154], [10.403, 1.52, 17.312], [4.538, 9.772, 14.133], [10.447, 0.818, 21.009], [3.263, 3.412, 18.576], [5.321, 7.599, 19.044], [6.7, 0.013, 18.268], [5.224, 0.957, 17.249], [10.585, 3.124, 18.69], [10.484, 8.478, 18.622], [7.186, 8.622, 18.733], [6.947, 4.597, 22.397], [7.147, 5.183, 17.695], [5.198, 8.549, 22.762], [4.881, 5.317, 15.568], [5.198, 7.181, 21.291], [10.413, 7.947, 12.89], [3.442, 3.347, 20.811], [6.947, 6.065, 21.003], [10.45, 3.346, 20.814], [10.446, 4.596, 22.4], [3.445, 0.818, 21.006], [8.506, 0.847, 17.438], [5.194, 3.3, 22.762], [1.699, 8.546, 22.763], [3.516, 2.508, 11.169], [10.446, 6.066, 21.007], [10.434, 4.459, 17.253], [1.699, 3.299, 22.774], [1.696, 0.489, 22.824], [8.697, 0.492, 22.823], [4.882, 4.669, 18.538], [8.693, 5.744, 22.821], [6.954, 3.345, 20.814], [5.198, 0.49, 22.816], [3.38, 6.948, 17.368], [5.197, 1.931, 21.29], [6.954, 8.594, 20.808], [1.914, 0.697, 16.598], [1.696, 7.181, 21.289], [1.696, 5.742, 22.821], [8.697, 7.183, 21.289], [1.528, 5.907, 17.716], [6.996, 2.336, 16.918], [8.383, 6.266, 12.745], [1.665, 7.358, 19.254], [10.696, 7.267, 17.138], [10.447, 9.843, 22.394], [3.348, 8.49, 18.608], [6.856, 7.888, 16.819], [4.168, 9.828, 17.481], [3.448, 6.066, 21.007], [6.949, 9.846, 22.393], [10.449, 8.595, 20.807], [9.01, 9.847, 18.619], [6.762, 3.551, 18.635], [8.712, 7.403, 19.21], [1.696, 1.934, 21.298], [8.699, 1.935, 21.296], [3.446, 9.842, 22.393], [8.702, 3.3, 22.773], [4.427, 0.805, 12.805], [2.68, 4.22, 14.086], [3.446, 4.595, 22.398], [6.95, 0.817, 21.004], [5.158, 2.198, 19.056], [5.198, 5.743, 22.824], [8.7, 8.549, 22.764], [5.439, 6.144, 17.249], [3.446, 8.594, 20.806], [4.388, 8.499, 12.699], [6.37, 7.935, 12.653], [1.377, 4.956, 12.814], [6.353, 8.767, 14.428], [2.502, 4.352, 16.84], [4.731, 5.584, 12.959], [6.794, 2.357, 14.497], [3.41, 1.92, 17.104], [5.245, 4.047, 11.952], [2.393, 1.896, 13.388], [1.586, 9.657, 18.002], [8.103, 3.799, 13.679], [2.831, -0.182, 15.07], [4.014, 6.812, 11.474], [5.554, 0.719, 15.324], [6.681, 1.476, 8.851], [0.879, 4.012, 15.367]]}, "run_times": ["melt and quench of 2 cells with the learned potential PET-MAD, 64 runs (160 atoms): 1,886 to 5,383 s each on 4 vCPUs (AMD EPYC, Intel Xeon).", "r²SCAN relaxation, 128 runs (160 atoms): 102 to 1,441 s each on 16 vCPUs (AMD EPYC, Intel Xeon).", "HSE06 single point, 4 runs (160 atoms): 375 to 519 s each on 16 vCPUs (AMD EPYC)."]}